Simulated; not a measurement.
{"formula": "Hg3Tl", "space_group": "Pm-3m", "property": "Bader charges", "method": {"name": "r²SCAN, with Bader's analysis of the density", "program": "our DFT code", "known_error": "In our tests on over 100 crystals, our DFT code's and VASP's mean charges of an element differed by 0.01 e in the median, and by about 0.3 e at most, in perchlorates, where our DFT code's match a calculation with all the electrons."}, "notes": ["A Bader charge is not an oxidation state: in a salt it's usually smaller, and in an alloy it also counts how the atoms share the space.", "Our own script averages the atoms' charges, and gives any maximum of the density on a bond between two like atoms of a non-metal or metalloid to those atoms.", "Electrons between the atoms, as in an electride, count as an atom's unless the density has a maximum there.", "The values leave out spin–orbit coupling."], "values": {"mean_charges_e": {"Hg": -0.11, "Tl": 0.34}, "mean_basin_volumes_Å3": {"Hg": 27.6, "Tl": 26.5}}, "structure": {"cell": {"a": 4.78}, "sites": [["Hg", "3c", 0, 0.5, 0.5], ["Tl", "1a", 0, 0, 0]], "relaxed_in": "r²SCAN", "starting_structure": "a calculated one from the Materials Project"}, "ground_state": {"method": "r²SCAN", "program": "our DFT code", "energy_above_hull_meV_per_atom": 0, "magnetic_order": "none"}, "run_times": {"this_property": ["Our DFT code, r²SCAN single point with Bader charges (4 atoms, 2,048 k-points): 11 s on 4 vCPUs (AMD EPYC)."]}}